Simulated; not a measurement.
{"formula": "Mg2RhPd", "space_group": "Fm-3m", "property": "relaxed structure and formation energy", "method": {"name": "r²SCAN", "program": "dft", "known_error": "On alloys and other crystals with few anions or none in our tests, it missed measured formation enthalpies by 0.05 eV per atom and volumes by 1.5% on average. Its competing phases and elements may have used any of our builds. Put on one zero, their energies agreed within 0.13 meV per atom in nine of ten, but about one magnetic run in fifty ended in another state."}, "notes": ["A learned potential took the relaxation's first steps, and DFT finished it. No distortion of lower symmetry was looked for, except any that an order of spins or orbitals brings, so the crystal may be unstable against one.", "The hull is built from a list of measured and predicted phases of these elements, in the same method. Most of those were relaxed by a learned potential and then loosely by DFT, which in a few left the potential's cell as it was.", "In our tests the cohesive energies of 22 transition metals missed by 0.4 eV per atom on average, and a compound carries its elements' errors in proportion.", "The states at the Fermi level are averaged over about 0.1 eV.", "The formation energy is relative to hcp Mg, fcc Rh and fcc Pd (ferromagnetic in r²SCAN, unlike the real metal; the moments lower that metal by about 10 meV per Pd atom).", "Our list of phases has no other structure of this formula, so none was compared.", "The relaxed crystal is itself among the listed phases, one from the Materials Project."], "structure": {"cell": {"a": 6.226}, "sites": [["Mg", "8c", 0.25, 0.25, 0.25], ["Rh", "4a", 0, 0, 0], ["Pd", "4b", 0.5, 0.5, 0.5]], "relaxed_in": "r²SCAN", "before_relaxation": {"source": "a calculated one from the Open Quantum Materials Database", "space_group": "Fm-3m", "cell": {"a": 6.279}, "sites": [["Mg", "8c", 0.25, 0.25, 0.25], ["Rh", "4a", 0, 0, 0], ["Pd", "4b", 0.5, 0.5, 0.5]]}}, "values": {"formation_energy_eV_per_atom": -0.633, "energy_above_hull_meV_per_atom": 0, "cohesive_energy_eV_per_atom": 3.87, "band_gap_eV": 0.0, "states_at_fermi_level_per_eV_per_atom": 0.25, "unenhanced_sommerfeld_coefficient_mJ_per_K2_per_mol_of_atoms": 0.59, "density_g_per_cm3": 7.1, "volume_Å3_per_atom": 15.09, "magnetic_order": "none", "dimensions_of_bonding": 3, "is_polar": false, "nearest_neighbours_Å": {"Mg–Pd": 2.7, "Mg–Rh": 2.7}, "neighbours": {"Mg": "4 Pd at 2.70 Å, 4 Rh at 2.70 Å and 6 Mg at 3.11 Å", "Rh": "8 Mg at 2.70 Å and 6 Pd at 3.11 Å", "Pd": "8 Mg at 2.70 Å and 6 Rh at 3.11 Å"}, "lowest_mixture_of_other_formulas": [{"formula": "Mg3Rh2Pd", "space_group": "Cmmm", "share_of_atoms": 0.5, "formation_energy_eV_per_atom": -0.58, "structure_is_from": "Alexandria"}, {"formula": "Mg3RhPd2", "space_group": "Cmmm", "share_of_atoms": 0.5, "formation_energy_eV_per_atom": -0.676, "structure_is_by_analogy": true}], "energy_above_that_mixture_meV_per_atom": -5}, "notes_on_the_results": {"notes": ["No lower state came from starting with parallel spins."]}, "run_times": {"relaxation_and_ground_state": ["The learned potential PET-MAD, first guess at the structure, which DFT may not use (4 atoms): 10 s on 4 vCPUs (AMD EPYC).", "r²SCAN single point, 4 runs (4 atoms): from 5 s (8×8×8 k-mesh, spin-polarised, light settings) to 8 s (5×5×5 k-mesh, spin-polarised) on 4 vCPUs, summing to 25 s.", "r²SCAN relaxation, 2 runs (4 atoms, 4 steps): 6 s (9×9×9 k-mesh) and 12 s (15×15×15 k-mesh) on 4 vCPUs.", "r²SCAN single point with band energies (4 atoms, 9×9×9 k-mesh, bands at 132 k-points): 9 s on 4 vCPUs (Intel Xeon).", "Together these used 4.1 vCPU-minutes."]}}